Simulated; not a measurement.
{"property": "formation energy and charge levels of a defect in a 2D semiconductor or insulator", "host": "monolayer SnO (litharge type)", "formula": "SnO", "defect": "the atoms of NH on a site of O", "symbol": "NH_O", "series": ["Groups on a site of O, in monolayer SnO, with what is put in changing", "Monolayers with NH on the site of an anion, with the host changing"], "method": "Plane-wave PAW DFT in our DFT code, on a free-standing monolayer that repeats only in its plane, with no symmetry and no vibrations. r²SCAN+rVV10 made 93 rough relaxations in a cell of 64 sites at one k-point, from different sites, remade bonds, random moves and net spins, and from the lowest neutral shapes among 120 relaxations in a learned potential. The search had no starts from the learned potential PET-MAD. In 3,051 other cases its starts gave a neutral form over 0.1 eV (4% of a typical gap) below the other first starts' in 1.0%, and such a form of another defect in 2.4%. That test covered only neutral states. r²SCAN+rVV10 relaxed the lowest few at each charge in the main cell of 100 sites at Γ, and HSE06, which has no dispersion here, relaxed the lowest few of those, and each charge's shape at the next. r²SCAN+rVV10 also tried HSE06's lowest. rev-vdW-DF2 relaxed only r²SCAN+rVV10's lowest, or failing that HSE06's. Each of these three functionals has its own lattice, which is held. Forces were brought under 0.025 eV/Å. The charges from −2 to +2 were tried. The screened hybrid is a single point on HSE06's structure. It is r²SCAN with a share of exact exchange that follows the sheet's calculated screening, from 21% at short range to 100% at long range. Spin–orbit coupling is only in the values that name it, which are single points with any moment along the normal. Each listed charge's lowest state in the main cell was tested by our DFT code's search for lower electronic states. A charged cell is corrected to a lone defect by our own form of the dielectric-slab correction (after Komsa and others, Phys. Rev. X 4, 031044), with r²SCAN+rVV10's static polarisabilities and the far atoms' potentials.", "lab_check_and_known_error": "This kind missed its lab check for levels, sites and ionisation energies, and passed it for the type of doping. The levels were measured by tunnelling in Mo and W dichalcogenides on substrates, while these sheets are free, and are themselves uncertain by 0.1 to 0.35 eV. With spin–orbit shifts added, HSE06's one-electron levels missed 21 measured depths by 0.30 eV on average (14% of the gap, against a mark of 10%), mostly by being shallower, and ordered 87% of clearly different pairs rightly. Its charge transition levels missed 12 by 0.29 eV (15%), the screened hybrid's by 0.27 (14%), and both ordered only 55% rightly. HSE06 had the measured type of doping in 24 of 26 cases, and the site, shape or spin in 10 of 14, some of them measured on thicker crystals, and two hosts' ionisation energies missed by 3% on average. Before doubtful measurements were set aside those were 25 of 29, 10 of 15 and, for three hosts, 6%. No formation energy was checked against a measurement. In r²SCAN+rVV10, and mostly in Mo and W dichalcogenides, a cell about twice as large moved formation energies and levels by 0.02 eV on average (under 1% of the mean energy or gap), though a shallow carrier's can move by 0.2. In that functional VASP repeated 49 formation energies to 0.02 eV on average (0.7% of their mean size), and 99 levels to under 0.01 eV (0.3% of the gap). In 59 cases from across this kind, a search with three times the starts found an HSE06 state that was over 0.1 eV lower (4% of a typical gap) at 10 of 195 charges, by up to 0.85 eV, though at none in a Mo or W dichalcogenide.", "definitions": "A defect counts as named while its guests stay near their sites and no other atom leaves its own by most of a bond. Other defects of the same atoms, such as swaps, weren't searched in full. Charge transition levels are thermodynamic, between the lowest shapes and spins found at each charge, and include the weakly screened energy of charging a sheet in vacuum. Of the band gaps, only the screened hybrid's and G₀W₀'s have that energy too, so a level just beyond another method's edge (a negative depth) can be inside a free sheet's gap. The screened hybrid's depths can be a few tenths of an eV too large, as its gap is mostly wider than G₀W₀'s and lacks spin–orbit coupling. A substrate or a dielectric would narrow the gap, and make donors and acceptors shallower. A carrier spreads over the cell if its mean weight on the outer half of the atoms is over 60% of that on all. A charge that is only such a carrier isn't counted, and a method that doesn't hold a charge has no value for its levels. A defect that is positive at mid-gap acts as a donor, and one that is negative as an acceptor, while a neutral one may still be a deep trap. There two charges are given where a level lies within 0.1 eV, and a neutral defect's spread carrier counts as given up. The screening length is 2π times the in-plane polarisability. One-electron levels are Kohn–Sham eigenvalues above that method's valence band, aligned by the far atoms with no charge correction. They're among the ten bands on either side of the last filled one, less those that spread over the cell. Without spin or spin–orbit coupling each holds two electrons. HSE06's solid reservoirs have r²SCAN+rVV10's cells, which are scaled to its own minimum unless they hold layers, chains or molecules. In a limit that is rich in one of the host's elements, the monolayer sets the other's, and no further compound is considered. A method in which the monolayer is unstable against its elements has no such limits. Heights count from the bent sheet, and nearest atoms are in Å from the defect's middle, with z along the normal. Moments are Hirshfeld's. A small v is a vacancy.", "notes": ["The defects' structures include a slight distortion of the whole sheet.", "The charge -3 wasn't tried, and may be stable too.", "In the screened hybrid the charge +2 isn't listed as stable, since it's the lowest only at Fermi levels where the perfect sheet itself traps carriers, or within 0.05 eV of those.", "In HSE06 the charge +2 is stable over less than 0.15 eV, which is within the method's error.", "In the screened hybrid the charge -2 isn't listed as stable, since it's the lowest only at Fermi levels where the perfect sheet itself traps carriers, or within 0.05 eV of those.", "In HSE06 the charge -2 is stable over less than 0.15 eV, which is within the method's error."], "host_values": {"lattice_constants_Å": {"HSE06": [3.778], "r²SCAN+rVV10": [3.755], "rev-vdW-DF2": [3.815]}, "bonds_in_HSE06_Å": {"Sn–O": [2.22]}, "band_gap_eV": {"HSE06": 3.99, "screened hybrid": 5.62, "r²SCAN+rVV10": 3.42, "rev-vdW-DF2": 3.05, "r²SCAN+rVV10 with spin–orbit coupling": 3.41, "G₀W₀ from r²SCAN, on HSE06's structure": 5.5}, "valence_band_from_the_vacuum_eV": {"HSE06": -6.1, "screened hybrid": -7.05, "r²SCAN+rVV10": -5.85, "rev-vdW-DF2": -5.58, "r²SCAN+rVV10 with spin–orbit coupling": -5.86}, "static_screening_length_in_r²SCAN+rVV10_Å": 35.6, "carriers_trapped_by_the_perfect_sheet": {"about": "In the same cells and methods, the sheet with no defect was searched for a pair of holes or of electrons that traps itself, from joined atoms and broken bonds, and in HSE06 for a single carrier, from a few distortions. A positive depth means that they are lower trapped than in the band, and a negative one that the state is metastable. No barrier to trapping was calculated, and none of this was checked against a measurement.", "states": [{"carriers": "an electron", "structure_in_HSE06": "Of the host's atoms, these have drawn apart: O–Sn from 2.22 to 3.40 Å (×2). The sheet bends by 0.2 Å across the cell. The largest moment is 0.62 μB, on Sn.", "transition": "(0/-1)", "below_the_conduction_band_eV": {"HSE06": 0.28, "screened hybrid": 0.99}}, {"carriers": "two electrons", "structure_in_HSE06": "Of the host's atoms, these have drawn together: Sn–Sn from 3.78 to 2.96 Å. Of the host's atoms, these have drawn apart: O–Sn from 2.22 to 3.37 Å (×2) and O–Sn from 2.22 to 3.41 Å (×2). The sheet bends by 0.2 Å across the cell.", "transition": "(0/-2)", "below_the_conduction_band_eV": {"HSE06": 0.14, "screened hybrid": 0.84, "r²SCAN+rVV10": -0.21}}, {"carriers": "a hole", "structure_in_HSE06": "No bond is made or broken. The largest moment is 0.52 μB, on Sn.", "transition": "(+1/0)", "above_the_valence_band_eV": {"HSE06": 0.01, "screened hybrid": 0.78}}, {"carriers": "two holes", "structure_in_HSE06": "One O lies 0.25 Å from the sheet's middle plane, with 1 O at 1.45 Å and 2 Sn at 2.18 and 2.20 Å. A site of O is empty, and around it Sn–Sn is 3.74, 3.85, 3.89, 4.02, 4.16 and 4.33 Å, against 3.54 and 3.78 Å in the perfect sheet. Of the host's atoms, these have drawn apart: O–Sn from 2.22 to 2.68 Å and O–Sn from 2.22 to 2.90 Å. The sheet bends by 0.3 Å across the cell.", "transition": "(+2/0)", "above_the_valence_band_eV": {"HSE06": -1.02, "screened hybrid": -0.39, "r²SCAN+rVV10": -1.55}}]}, "formation_energy_eV_per_formula_unit": {"HSE06": -2.35, "r²SCAN+rVV10": -2.63, "rev-vdW-DF2": -2.62}}, "formation_energy_when_neutral_eV": {"from N₂ gas, H₂ gas and O₂ gas": {"HSE06": 2.95, "r²SCAN+rVV10": 3.07, "rev-vdW-DF2": 3.02}, "on the two limits": "They are lower bounds, since a guest's own compounds with the host's elements may form first, which can raise them by several eV.", "Sn-rich, with N from N₂ gas and H from H₂ gas": {"HSE06": 0.6, "r²SCAN+rVV10": 0.44, "rev-vdW-DF2": 0.4}, "O-rich, with N from N₂ gas and H from H₂ gas": {"HSE06": 2.95, "r²SCAN+rVV10": 3.07, "rev-vdW-DF2": 3.02}}, "charge_with_the_Fermi_level_at_mid_gap": {"HSE06": "0", "screened hybrid": "0", "r²SCAN+rVV10": "0", "rev-vdW-DF2": "0"}, "charges_stable_within_the_gap": {"HSE06": [2, 1, 0, -1, -2], "screened hybrid": [1, 0, -1]}, "charge_transition_levels": [{"transition": "(+2/+1)", "from_the_vacuum_eV": {"HSE06": -6.03, "screened hybrid": -6.32, "r²SCAN+rVV10": -6.4, "rev-vdW-DF2": -6.12, "r²SCAN+rVV10 with spin–orbit coupling": -6.41}, "above_the_valence_band_eV": {"HSE06": 0.07, "screened hybrid": 0.74, "r²SCAN+rVV10": -0.55, "rev-vdW-DF2": -0.54, "r²SCAN+rVV10 with spin–orbit coupling": -0.55}, "below_the_conduction_band_eV": {"HSE06": 3.92, "screened hybrid": 4.88, "r²SCAN+rVV10": 3.97, "rev-vdW-DF2": 3.59, "r²SCAN+rVV10 with spin–orbit coupling": 3.96}, "notes_on_the_results": {"caution": ["In HSE06 and the screened hybrid the perfect sheet's own level for trapped holes is deeper than this one or within 0.2 eV of it, so in this step the defect holds them little better, if at all."]}}, {"transition": "(+1/0)", "from_the_vacuum_eV": {"HSE06": -5.71, "screened hybrid": -5.82, "r²SCAN+rVV10": -5.8, "rev-vdW-DF2": -5.69, "r²SCAN+rVV10 with spin–orbit coupling": -5.81}, "above_the_valence_band_eV": {"HSE06": 0.38, "screened hybrid": 1.23, "r²SCAN+rVV10": 0.05, "rev-vdW-DF2": -0.11, "r²SCAN+rVV10 with spin–orbit coupling": 0.05}, "below_the_conduction_band_eV": {"HSE06": 3.61, "screened hybrid": 4.39, "r²SCAN+rVV10": 3.36, "rev-vdW-DF2": 3.15, "r²SCAN+rVV10 with spin–orbit coupling": 3.35}}, {"transition": "(0/-1)", "from_the_vacuum_eV": {"HSE06": -2.82, "screened hybrid": -3.02, "r²SCAN+rVV10": -2.84, "rev-vdW-DF2": -2.71, "r²SCAN+rVV10 with spin–orbit coupling": -2.87}, "above_the_valence_band_eV": {"HSE06": 3.28, "screened hybrid": 4.04, "r²SCAN+rVV10": 3.01, "rev-vdW-DF2": 2.87, "r²SCAN+rVV10 with spin–orbit coupling": 2.99}, "below_the_conduction_band_eV": {"HSE06": 0.71, "screened hybrid": 1.58, "r²SCAN+rVV10": 0.4, "rev-vdW-DF2": 0.18, "r²SCAN+rVV10 with spin–orbit coupling": 0.41}}, {"transition": "(-1/-2)", "from_the_vacuum_eV": {"HSE06": -2.49, "screened hybrid": -2.45, "r²SCAN+rVV10": -2.5, "rev-vdW-DF2": -2.48, "r²SCAN+rVV10 with spin–orbit coupling": -2.52}, "above_the_valence_band_eV": {"HSE06": 3.61, "screened hybrid": 4.6, "r²SCAN+rVV10": 3.35, "rev-vdW-DF2": 3.11, "r²SCAN+rVV10 with spin–orbit coupling": 3.34}, "below_the_conduction_band_eV": {"HSE06": 0.38, "screened hybrid": 1.02, "r²SCAN+rVV10": 0.06, "rev-vdW-DF2": -0.06, "r²SCAN+rVV10 with spin–orbit coupling": 0.07}, "notes_on_the_results": {"caution": ["In HSE06 and the screened hybrid the perfect sheet's own level for trapped electrons is deeper than this one or within 0.2 eV of it, so in this step the defect holds them little better, if at all."]}}], "agreement_of_the_methods": "HSE06, r²SCAN+rVV10 and rev-vdW-DF2 agree on the sign of the formation energy from the elements, and span 0.12 eV, or 4% of the largest. HSE06, screened hybrid, r²SCAN+rVV10 and rev-vdW-DF2 agree on its charge at mid-gap. From the vacuum, the 4 functionals' (+2/+1) levels span 0.37 eV, or 9% of HSE06's gap. From the vacuum, the 4 functionals' (+1/0) levels span 0.13 eV, or 3% of HSE06's gap. From the vacuum, the 4 functionals' (0/-1) levels span 0.31 eV, or 8% of HSE06's gap. From the vacuum, the 4 functionals' (-1/-2) levels span 0.05 eV, or 1% of HSE06's gap.", "states": [{"charge": 2, "method": "HSE06", "net_spin_μB": 0, "structure": "One O lies 0.88 Å along the normal and 0.74 Å sideways from a site of O, with 3 Sn at 1.93, 2.21 and 2.27 Å. From it, that site's other neighbours are 1 Sn at 3.63 Å. One N lies 1.16 Å along the normal and 0.81 Å sideways from a site of O, with 1 H at 1.02 Å and 3 Sn at 2.00, 2.30 and 2.39 Å. From it, that site's other neighbours are 1 Sn at 3.88 Å. One H lies 0.72 Å beyond the sheet's outer plane of atoms, leaning from its nearest atom, with 1 N at 1.02 Å. Those two sites are 3.78 Å apart, in one plane of atoms. Of the host's atoms, these have drawn apart: O–Sn from 2.22 to 2.67 Å, O–Sn from 2.22 to 2.68 Å, O–Sn from 2.22 to 2.69 Å, O–Sn from 2.22 to 2.71 Å and O–Sn from 2.22 to 2.78 Å, among others. The sheet bends by 0.4 Å across the cell.", "Bader_charges_e": ["O -1.29", "N -1.41", "H +0.37"], "one_electron_levels_in_the_gap_eV": {"HSE06": ["2.81: empty, 53% on Sn, 29% on O, 12% on N, 6% on H", "3.41: empty, 70% on Sn, 28% on O", "3.57: empty, 69% on Sn, 29% on O"], "r²SCAN+rVV10 with spin–orbit coupling": ["1.88 (×2): empty", "2.72 (×2): empty", "2.85 (×2): empty", "3.23 (×2): empty"]}, "charge_correction_eV": 2.99, "nearest_atoms": ["O -1.04 -2.10 0.67", "N 0.48 1.42 1.03", "H 1.18 1.30 1.77", "Sn -0.25 -0.35 0.46", "O -1.75 0.16 -0.69", "Sn 1.61 1.87 -0.93", "Sn -2.17 -2.36 -1.21", "O -1.66 3.34 -0.20", "O 1.42 -0.87 -0.49", "Sn -0.47 -4.24 1.20", "O 1.11 -4.06 -0.23", "Sn -0.26 3.66 1.36", "O -2.35 -4.20 -0.06", "Sn -2.24 1.93 -1.69", "Sn 1.69 -2.61 -1.67", "O 1.73 3.68 0.21", "O 3.37 1.29 -0.02", "O -3.93 -1.82 -0.27", "Sn 3.38 -0.69 0.83", "Sn 3.56 3.69 1.39"]}, {"charge": 1, "method": "HSE06", "net_spin_μB": 1, "structure": "One N lies 1.15 Å along the normal and 0.72 Å sideways from a site of O, with 1 H at 1.02 Å and 3 Sn at 2.12, 2.22 and 2.27 Å. From it, that site's other neighbours are 1 Sn at 3.62 Å. One H lies 0.67 Å beyond the sheet's outer plane of atoms, leaning from its nearest atom, with 1 N at 1.02 Å. The sheet bends by 0.2 Å across the cell.", "largest_moments_μB": ["Sn 0.51", "N 0.18", "O 0.12"], "Bader_charges_e": ["N -1.39", "H +0.34"], "one_electron_levels_in_the_gap_eV": {"HSE06": ["3.48: up, empty, 70% on Sn, 27% on O", "3.85: up, empty, 70% on Sn, 28% on O", "1.63: down, empty, 60% on Sn, 23% on O, 15% on N", "3.49: down, empty, 70% on Sn, 27% on O", "3.88: down, empty, 70% on Sn, 28% on O"], "r²SCAN+rVV10 with spin–orbit coupling": ["0.95: empty", "2.85 (×2): empty", "3.25: empty", "3.29: empty", "3.36: empty"]}, "charge_correction_eV": 0.76, "nearest_atoms": ["N 0.00 0.01 1.23", "H 0.73 -0.01 1.94", "Sn 1.11 0.16 -0.69", "Sn -0.64 -2.01 1.11", "O -2.17 -1.57 -0.16", "Sn -2.52 0.14 -1.37", "O -2.20 1.73 -0.01", "Sn -0.70 2.16 1.46", "O 1.22 2.19 0.26", "O 1.17 -2.17 0.04", "O 2.97 -0.01 0.28", "Sn 3.03 -2.08 1.23", "Sn 3.12 2.09 1.36"], "next_states_found": [{"higher_by_eV": {"HSE06": 0.29}, "net_spin_μB": 1, "structure": "One N lies 1.25 Å along the normal and 0.61 Å sideways from a site of O, with 1 H at 1.03 Å and 3 Sn at 2.10 and 2.26 (×2) Å. From it, that site's other neighbours are 1 Sn at 3.41 Å. One H lies 1.96 Å along the normal and 1.33 Å sideways from a site of O, with 1 N at 1.03 Å. The sheet bends by 0.4 Å across the cell."}]}, {"charge": 0, "method": "HSE06", "net_spin_μB": 0, "structure": "One N lies 1.15 Å along the normal and 0.68 Å sideways from a site of O, with 1 H at 1.02 Å and 3 Sn at 2.17 and 2.20 (×2) Å. From it, that site's other neighbours are 1 Sn at 3.52 Å. One H lies 0.67 Å beyond the sheet's outer plane of atoms, leaning from its nearest atom, with 1 N at 1.02 Å. The sheet bends by 0.3 Å across the cell.", "Bader_charges_e": ["N -1.47", "H +0.32"], "one_electron_levels_in_the_gap_eV": {"HSE06": ["0.03: filled, 60% on Sn, 36% on O", "0.16: filled, 56% on Sn, 33% on O, 9% on N", "3.55: empty, 71% on Sn, 27% on O", "3.91: empty, 71% on Sn, 27% on O"], "r²SCAN+rVV10 with spin–orbit coupling": ["0.10 (×2): filled", "0.19 (×2): filled", "2.95 (×2): empty", "3.34 (×2): empty"]}, "nearest_atoms": ["N -0.02 0.00 1.31", "H 0.72 0.00 2.01", "Sn 1.04 0.00 -0.59", "Sn -2.44 0.00 -1.25", "Sn -0.66 -2.10 1.48", "Sn -0.66 2.10 1.48", "O -2.19 -1.68 0.02", "O -2.19 1.68 0.02", "O 1.19 -2.19 0.22", "O 1.19 2.19 0.22", "O 2.95 0.00 0.31", "Sn 3.06 -2.07 1.34", "Sn 3.06 2.07 1.34"], "next_states_found": [{"higher_by_eV": {"HSE06": 0.2}, "net_spin_μB": 0, "structure": "One N lies 0.40 Å along the normal and 0.35 Å sideways from a site of O, with 1 H at 1.02 Å and 3 Sn at 2.18 and 2.20 (×2) Å. From it, that site's other neighbours are 1 Sn at 2.95 Å. One H lies 1.30 Å along the normal and 0.11 Å sideways from a site of O, with 1 N at 1.02 Å. The sheet bends by 0.3 Å across the cell."}]}, {"charge": -1, "method": "HSE06", "net_spin_μB": 1, "structure": "One Sn lies 0.67 Å outwards and 0.74 Å sideways from a site of Sn, with 2 O at 2.15 Å. From it, that site's other neighbours are 1 O at 3.64 Å. One O lies 0.64 Å along the normal and 0.71 Å sideways from a site of O, with 3 Sn at 2.07 and 2.12 (×2) Å. From it, that site's other neighbours are 1 Sn at 3.11 Å. One N lies 0.41 Å sideways from a site of O, with 1 H at 1.03 Å and 3 Sn at 2.19 (×2) and 2.21 Å. One H lies 0.67 Å along the normal and 0.52 Å sideways from a site of O, with 1 N at 1.03 Å. The sheet bends by 0.2 Å across the cell.", "largest_moments_μB": ["Sn 0.61", "Sn 0.06", "Sn 0.05"], "Bader_charges_e": ["Sn +0.74", "O -1.35", "N -1.47", "H +0.32"], "one_electron_levels_in_the_gap_eV": {"HSE06": ["0.07: up, filled, 60% on Sn, 39% on O", "0.14: up, filled, 61% on Sn, 32% on O, 6% on N", "0.29: up, filled, 59% on Sn, 24% on O, 15% on N", "1.79: up, filled, 71% on Sn, 16% on O, 11% on H", "3.68: up, empty, 72% on Sn, 24% on O", "3.94: up, empty, 71% on Sn, 27% on O", "0.04: down, filled, 61% on Sn, 38% on O", "0.08: down, filled, 60% on Sn, 39% on O", "0.16: down, filled, 61% on Sn, 32% on O, 6% on N", "0.30: down, filled, 59% on Sn, 24% on O, 15% on N", "3.34: down, empty, 71% on Sn, 18% on O, 9% on H", "3.80: down, empty, 72% on Sn, 25% on O", "3.95: down, empty, 71% on Sn, 27% on O"], "r²SCAN+rVV10 with spin–orbit coupling": ["0.05 (×2): filled", "0.09 (×2): filled", "0.18 (×2): filled", "0.33 (×2): filled", "1.65: filled", "2.83: empty", "3.10: empty", "3.23: empty", "3.36 (×2): empty"]}, "charge_correction_eV": 0.71, "nearest_atoms": ["Sn 2.58 0.81 -1.88", "O -2.60 -1.35 -0.63", "N -0.37 0.37 0.01", "H 0.38 0.17 -0.67", "O 2.00 2.23 -0.38", "Sn 0.09 2.29 0.99", "Sn -3.86 -1.33 1.01", "Sn -2.13 -3.30 -1.27", "Sn -2.12 0.62 -1.27", "O 3.88 0.24 -0.27", "Sn -0.19 -1.36 1.34", "O -0.42 -3.06 0.00", "O -3.93 -3.44 0.09", "O -3.90 0.81 0.06", "O 1.76 -1.68 0.66", "O -1.91 2.68 0.17", "O -5.70 -1.31 -0.11", "Sn 3.74 2.20 1.00", "Sn 1.71 -2.94 -1.03", "Sn 5.91 0.40 -1.19"], "next_states_found": [{"higher_by_eV": {"HSE06": 0.0}, "net_spin_μB": 1, "structure": "One Sn lies 0.67 Å outwards and 0.80 Å sideways from a site of Sn, with 2 O at 2.15 Å. From it, that site's other neighbours are 1 O at 3.64 Å. One N lies 0.05 Å along the normal and 0.35 Å sideways from a site of O, with 1 H at 1.03 Å and 3 Sn at 2.18 (×2) and 2.20 Å. One H lies 0.74 Å along the normal and 0.54 Å sideways from a site of O, with 1 N at 1.03 Å. Those two sites are 2.22 Å apart. Of the host's atoms, these have drawn apart: O–Sn from 2.22 to 2.81 Å. The sheet bends by 0.2 Å across the cell."}, {"higher_by_eV": {"HSE06": 0.16}, "net_spin_μB": 1, "structure": "One N lies 1.09 Å along the normal and 0.69 Å sideways from a site of O, with 1 H at 1.02 Å and 3 Sn at 2.19 (×2) and 2.21 Å. From it, that site's other neighbours are 1 Sn at 3.41 Å. One H lies 0.59 Å beyond the sheet's outer plane of atoms, leaning from its nearest atom, with 1 N at 1.02 Å. The sheet bends by 0.2 Å across the cell."}]}, {"charge": -2, "method": "HSE06", "net_spin_μB": 0, "structure": "One Sn lies 0.35 Å outwards and 1.25 Å sideways from a site of Sn, with 2 O at 2.11 and 2.16 Å and 2 Sn at 3.00 and 3.28 Å. One O lies 0.80 Å along the normal and 0.58 Å sideways from a site of O, with 3 Sn at 2.07, 2.10 and 2.13 Å. One O lies 0.72 Å along the normal and 0.73 Å sideways from a site of O, with 3 Sn at 2.10 (×2) and 2.17 Å. From it, that site's other neighbours are 1 Sn at 3.65 Å. One N lies 0.08 Å along the normal and 0.24 Å sideways from a site of O, with 1 H at 1.03 Å and 3 Sn at 2.17 and 2.20 (×2) Å. One H lies 0.78 Å along the normal and 0.73 Å sideways from a site of O, with 1 N at 1.03 Å. Of the host's atoms, these have drawn apart: O–Sn from 2.22 to 2.70 Å, O–Sn from 2.22 to 3.05 Å and O–Sn from 2.22 to 3.22 Å. The sheet bends by 0.3 Å across the cell.", "Bader_charges_e": ["Sn +0.72", "O -1.35", "O -1.34", "N -1.49", "H +0.34"], "one_electron_levels_in_the_gap_eV": {"HSE06": ["0.04: filled, 61% on Sn, 38% on O", "0.08: filled, 60% on Sn, 36% on O", "0.12: filled, 60% on Sn, 40% on O", "0.27: filled, 59% on Sn, 23% on O, 16% on N", "1.88: filled, 75% on Sn, 18% on O, 6% on H", "3.64: empty, 71% on Sn, 26% on O"], "r²SCAN+rVV10 with spin–orbit coupling": ["0.06 (×2): filled", "0.15 (×4): filled", "0.35 (×2): filled", "1.74 (×2): filled", "3.08 (×2): empty"]}, "charge_correction_eV": 2.83, "nearest_atoms": ["Sn -0.77 -0.36 1.32", "O 1.49 0.98 -0.98", "O 0.70 -3.60 0.62", "N -0.77 2.89 -0.02", "H -0.60 2.13 0.64", "Sn 2.50 0.92 0.85", "O -2.57 0.27 0.29", "Sn -2.62 2.57 -1.12", "Sn 1.15 -0.90 -1.79", "Sn 2.61 -2.94 1.22", "Sn 0.90 -4.82 -1.08", "O -0.54 -1.09 -0.65", "Sn 0.96 3.01 -1.37", "Sn -1.23 -3.32 1.57", "Sn -0.99 4.79 1.07", "O 2.61 -1.38 -0.28", "O 2.65 3.04 0.04", "O -2.88 4.63 -0.31", "O 3.13 -4.81 0.25", "O 0.89 5.11 0.07", "O -1.07 -5.38 -0.67", "O 4.44 0.89 -0.08", "O 1.12 -6.72 -0.01", "Sn -2.61 -1.20 -1.26", "O -4.36 2.43 0.15"], "next_states_found": [{"higher_by_eV": {"HSE06": 0.16}, "net_spin_μB": 0, "structure": "One Sn lies 0.14 Å outwards and 1.11 Å sideways from a site of Sn, with 1 N at 2.19 Å, 1 O at 2.21 Å and 2 Sn at 3.08 and 3.32 Å. From it, that site's other neighbours are 1 O at 3.47 Å. One O lies 0.66 Å along the normal and 0.64 Å sideways from a site of O, with 3 Sn at 2.09 Å. From it, that site's other neighbours are 1 Sn at 3.16 Å. One O lies 0.83 Å along the normal and 0.60 Å sideways from a site of O, with 3 Sn at 2.06, 2.10 and 2.12 Å. One O lies 0.57 Å along the normal and 0.70 Å sideways from a site of O, with 3 Sn at 2.11, 2.14 and 2.21 Å. From it, that site's other neighbours are 1 Sn at 3.82 Å. One N lies 0.65 Å along the normal and 0.50 Å sideways from a site of O, with 1 H at 1.02 Å and 3 Sn at 2.14, 2.19 and 2.23 Å. From it, that site's other neighbours are 1 Sn at 3.25 Å. One H lies 0.47 Å along the normal and 1.34 Å sideways from a site of O, with 1 N at 1.02 Å. The sheet bends by 0.3 Å across the cell."}, {"higher_by_eV": {"HSE06": 0.18}, "net_spin_μB": 0, "structure": "One Sn lies 0.67 Å outwards and 0.81 Å sideways from a site of Sn, with 2 O at 2.16 and 2.18 Å and 1 Sn at 2.93 Å. From it, that site's other neighbours are 1 O at 3.61 Å. One O lies 0.65 Å along the normal and 0.76 Å sideways from a site of O, with 3 Sn at 2.07, 2.10 and 2.12 Å. From it, that site's other neighbours are 1 Sn at 3.15 Å. One N lies 0.07 Å along the normal and 0.36 Å sideways from a site of O, with 1 H at 1.03 Å and 3 Sn at 2.19 (×2) and 2.21 Å. One H lies 0.77 Å along the normal and 0.48 Å sideways from a site of O, with 1 N at 1.03 Å. Of the host's atoms, these have drawn apart: O–Sn from 2.22 to 3.27 Å and O–Sn from 2.22 to 3.29 Å. The sheet bends by 0.3 Å across the cell."}]}], "lowest_neutral_shapes_of_the_search": [{"method": "r²SCAN+rVV10, roughly, in the small cell", "above_the_lowest_eV": 0.0, "net_spin_μB": 0, "structure": "One N lies 1.13 Å along the normal and 0.60 Å sideways from a site of O, with 1 H at 1.03 Å and 3 Sn at 2.18 and 2.20 (×2) Å. From it, that site's other neighbours are 4 O at 2.71 (×2) and 3.01 (×2) Å and 1 Sn at 3.50 Å. One H lies 1.78 Å along the normal and 1.37 Å sideways from a site of O, with 1 N at 1.03 Å. The sheet bends by 0.2 Å across the cell."}, {"method": "r²SCAN+rVV10, roughly, in the small cell", "above_the_lowest_eV": 0.3, "net_spin_μB": 0, "structure": "One N lies 0.42 Å along the normal and 0.28 Å sideways from a site of O, with 1 H at 1.02 Å and 3 Sn at 2.18 and 2.21 (×2) Å. From it, that site's other neighbours are 4 O at 2.71 (×2) and 2.91 (×2) Å and 1 Sn at 2.89 Å. One H lies 1.32 Å along the normal and 0.18 Å sideways from a site of O, with 1 N at 1.02 Å. The sheet bends by 0.2 Å across the cell."}, {"method": "r²SCAN+rVV10, roughly, in the small cell", "above_the_lowest_eV": 0.34, "net_spin_μB": 0, "structure": "One O lies 1.06 Å along the normal and 0.79 Å sideways from a site of O, with 3 Sn at 2.06 and 2.12 (×2) Å. From it, that site's other neighbours are 3 O at 2.55, 2.66 and 2.99 Å and 1 Sn at 3.49 Å. One N lies 0.23 Å along the normal and 0.59 Å sideways from a site of O, with 1 H at 1.02 Å and 3 Sn at 2.15, 2.20 and 2.27 Å. From it, that site's other neighbours are 3 O at 2.75 and 2.99 (×2) Å and 1 Sn at 3.39 Å. One H lies 0.27 Å along the normal and 0.83 Å sideways from a site of O, with 1 N at 1.02 Å. Those two sites are 2.66 Å apart, in one plane of atoms. Of the host's atoms, these have drawn apart: O–Sn from 2.21 to 3.33 Å. The sheet bends by 0.4 Å across the cell."}, {"method": "r²SCAN+rVV10, roughly, in the small cell", "above_the_lowest_eV": 0.5, "net_spin_μB": 0, "structure": "One N lies 0.86 Å along the normal and 0.41 Å sideways from a site of O, with 1 H at 1.01 Å and 3 Sn at 2.17 and 2.21 (×2) Å. From it, that site's other neighbours are 4 O at 2.73 (×2) and 2.83 (×2) Å and 1 Sn at 3.26 Å. One H lies 0.60 Å along the normal and 0.55 Å sideways from a site of O, with 1 N at 1.01 Å. The sheet bends by 0.2 Å across the cell."}], "run_times": ["r²SCAN+rVV10 single point in our DFT code (64 atoms): 26 s on 4 vCPUs (AMD EPYC).", "r²SCAN+rVV10 rough relaxations of the search, up to eight in turn, in our DFT code, 18 runs (65 atoms): 182 to 2,490 s each on 4 vCPUs (AMD EPYC 9755).", "relaxations with a learned potential, and not DFT (65 atoms): 16 s on one shared H100.", "r²SCAN+rVV10 single point in our DFT code, 7 runs (100 to 101 atoms): 32 to 167 s each on 16 vCPUs (AMD EPYC, AMD EPYC 9755).", "r²SCAN+rVV10 relaxation in our DFT code, 14 runs (101 atoms): 170 to 516 s each on 16 vCPUs (AMD EPYC 9755).", "HSE06 single point in our DFT code (100 atoms): 16 s on one H200.", "HSE06 relaxation in our DFT code, 17 runs (101 atoms): 13 to 36 s each on one H100.", "HSE06 search for a lower electronic state in our DFT code, 6 runs (101 atoms): 37 to 48 s each on one H100.", "r²SCAN+rVV10 search for a lower electronic state in our DFT code, 6 runs (101 atoms): 170 to 533 s each on 16 vCPUs (AMD EPYC 9755, Intel Xeon 6975P-C).", "screened hybrid single point in our DFT code (100 atoms): 31 s on one H200.", "screened hybrid single point with a search for a lower electronic state in our DFT code, 5 runs (101 atoms): 44 to 102 s each on one H100.", "rev-vdW-DF2 single point in our DFT code (100 atoms): 28 s on 16 vCPUs (AMD EPYC).", "rev-vdW-DF2 relaxation with a search for a lower electronic state in our DFT code, 5 runs (101 atoms): 173 to 442 s each on 16 vCPUs (AMD EPYC 9755).", "r²SCAN+rVV10 spin–orbit single point in our DFT code (100 atoms): 14 s on one H100.", "r²SCAN+rVV10 spin–orbit single point with a search for a lower electronic state in our DFT code, 5 runs (101 atoms): 13 to 29 s each on one H100."]}